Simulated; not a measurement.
{"property": "migration barrier, by several methods", "host": "In2O3", "host_structure": "bixbyite", "defect": "interstitial Au", "charge": 1, "unpaired_electrons": 0, "definition": "The highest point of the lowest path that was found on which the guest can travel without end in at least one direction, counted from the defect's lowest form (a form is a relaxed local minimum), at a fixed charge and spin. As for diffusion in equilibrium, the path needn't pass through that form, though a guest that starts there has to get out of it first. The guest may take a host atom's site while that atom stays beside it (within 3.3 Å for the lowest form, unless the path has a lower one, and about 4.7 Å on the way, or 0.3 Å more in the larger cell). It leaves out the energy to form the defect, and any trapping at others. That path is r²SCAN's, for travel in all three dimensions. A rough first look in r²SCAN tried the charges +3, +1 and −1. This one was taken as the lowest of those over part of the gap. It needn't be the stable one at a given Fermi level.", "in_every_method": "The structures are r²SCAN's, in fixed supercells on the host's r²SCAN lattice, and the other methods' values are at those. A method shares the doubts of those that it builds on. There is no zero-point, thermal or spin–orbit term, and the two functionals have no added dispersion term. The values are for supercells with no spin polarisation, and a state with opposite moments on two parts of the defect can be lower. A charged cell has a uniform background, and no correction, which would nearly cancel in a barrier.", "check_against_measurements": "The only measured barriers of interstitials in oxides were of H, Li and He in TiO₂, SnO₂ and In₂O₃. The methods agreed far better with each other than with those. The search can miss a lower form or path, which no later method would mend, and a measured barrier can include trapping or be along a harder direction.", "methods": [{"method": "r²SCAN", "program": "dft", "how": "Plane-wave PAW DFT, on the host's r²SCAN lattice, with the supercell fixed and all atoms free. Forms were relaxed from many starts and joined by climbing-image elastic bands, in r²SCAN at 420 eV, in 80 sites with one mean-value k-point. The search then went on from its low forms and hops in 320 sites with one mean-value k-point. In all it took 111 relaxations and 53 bands in r²SCAN. r²SCAN's barrier is from single points on the deciding structures, at 520 eV with 2×2×2 k-points. Those runs were made earlier, and aren't among the times below.", "known_error": "It missed 5 measured barriers in oxides by 0.42 eV on average (at worst 1.16 too low).", "barrier_eV": 0.99}, {"method": "HSE06", "program": "dft", "how": "r²SCAN's value, plus the change from r²SCAN to HSE06 in self-consistent single points, in 80 sites at 520 eV with one mean-value k-point.", "known_error": "It missed 5 measured barriers in oxides by 0.44 eV on average (at worst 1.17 too low).", "barrier_eV": 0.93}, {"method": "RPA+ on r²SCAN's orbitals", "program": "dft", "how": "r²SCAN's value, plus the change from r²SCAN to exact exchange with random-phase correlation and a local short-range correction, evaluated once on r²SCAN's orbitals. That is for the whole cell of 80 sites at 500 eV, without the cores' correlation, at the one k-point (½, ½, 0).", "known_error": "It missed 5 measured barriers in oxides by 0.47 eV on average (at worst 1.16 too low). Another k-point moved its change by up to 0.24 eV in a test with a small gap, and by 0.03 or less in four others.", "barrier_eV": 0.99, "each_run_with_its_scf": ["20.2 minutes on 32 vCPUs, with 22 GiB", "21.0 minutes on 32 vCPUs, with 22 GiB"]}, {"method": "RPA+ on HSE06's orbitals", "program": "dft", "how": "HSE06's value, plus the change from HSE06 to exact exchange with random-phase correlation and a local short-range correction, evaluated once on HSE06's orbitals. That is for the whole cell of 80 sites at 500 eV, without the cores' correlation, at the one k-point (½, ½, 0).", "known_error": "It missed 5 measured barriers in oxides by 0.47 eV on average (at worst 1.16 too low). Other k-points moved its change by up to 0.05 eV in five hops in Si and Ge.", "barrier_eV": 0.97, "each_run_with_its_scf": ["23.1 minutes on 32 vCPUs, with 30 GiB", "28.2 minutes on 32 vCPUs, with 30 GiB"]}, {"method": "CCSD(T) embedded in RPA+", "program": "dft", "how": "The value in RPA+ on HSE06's orbitals, plus the change when coupled cluster with singles, doubles and perturbative triples replaces it for 82 electrons on and around 1 Au, 3 O and 4 In, in the same cell and at the same k-point. It keeps about 8 to 11 virtual natural orbitals for each occupied one, with an MP2 correction for more. The rest of the crystal stays in RPA+.", "known_error": "It missed 5 measured barriers in oxides by 0.46 eV on average (at worst 1.13 too low). A larger region or more virtual orbitals moved it by up to 0.03 eV in five simple closed-shell hops.", "barrier_eV": 0.95, "each_run_with_its_scf_and_rpa": ["93.5 minutes on 60 vCPUs, with 51 GiB", "142.2 minutes on 60 vCPUs, with 51 GiB"]}], "warnings_in_those_runs": {"correlation_precision": "With these settings, the correlated method runs partly below double precision."}, "structures": {"about": "r²SCAN's places in the smaller cell, in Å, of the atoms near the change, at the minimum and then at the saddle, where like atoms are paired by nearness. The saddle needn't lie beside the minimum, so the arrows needn't show a single hop, and an atom's periodic image may be nearer to the guest than the place that is shown. A star marks CCSD(T)'s region.", "unit_cell_ang": [[10.157, 0.0, 0.0], [0.0, 10.157, 0.0], [0.0, 0.0, 10.157]], "supercell_ang": [[0.0, 10.157, 0.0], [10.157, 0.0, 0.0], [0.0, 0.0, -10.157]], "atoms": ["Au* 0.00 0.00 0.00 → -0.62 0.03 0.49", "O* -0.11 1.70 1.08 → 0.43 1.76 0.71", "O* -2.17 -0.41 0.97 → -2.51 -0.31 1.11", "O* 0.12 -1.24 -1.63 → 0.23 -0.94 -1.54", "In* 1.51 2.76 2.15 → 1.62 2.79 2.10", "In* -0.66 3.13 -0.50 → -0.64 3.15 -0.53", "In* -1.07 0.54 2.62 → -1.09 0.54 2.90", "In* 2.19 0.87 -0.81 → 1.82 0.69 -0.63", "O 0.60 4.27 0.95 → 0.60 4.32 0.99", "O 2.95 2.11 0.61 → 3.01 2.01 0.53", "In -1.46 -2.21 -0.50 → -1.31 -2.25 -0.63", "O 0.21 1.96 3.74 → 0.22 2.01 3.67", "O 0.64 1.90 -1.92 → 0.60 1.87 -1.98", "O 2.62 -0.75 0.91 → 2.48 -0.75 0.92", "In -1.00 0.48 -2.69 → -0.98 0.51 -2.68", "O -2.17 1.93 -1.44 → -2.17 1.92 -1.42", "O 0.58 -0.79 3.20 → 0.58 -0.81 3.27", "O -2.59 -0.85 -1.85 → -2.55 -0.88 -1.84", "O 0.19 -3.15 0.50 → 0.22 -3.15 0.48", "In -3.54 0.53 -0.44 → -3.63 0.50 -0.50", "O -2.20 4.19 0.51 → -2.18 4.19 0.51"]}, "run_times": ["r²SCAN single point, in the DFT code, 2 runs (81 atoms): 9 to 12 s each on 16 vCPUs (AMD EPYC).", "HSE06 single point, in the DFT code, 2 runs (81 atoms): 44 to 46 s each on 16 vCPUs (AMD EPYC).", "RPA+ single point on r²SCAN's orbitals, in the DFT code, 2 runs (81 atoms): 1,212 to 1,262 s each on 32 vCPUs (AMD EPYC).", "RPA+ single point on HSE06's orbitals, in the DFT code, 2 runs (81 atoms): 1,388 to 1,694 s each on 32 vCPUs (AMD EPYC).", "CCSD(T) within RPA+ single point on HSE06's orbitals, in the DFT code, 2 runs (81 atoms): 5,609 to 8,532 s each on 60 vCPUs (Intel Xeon)."]}